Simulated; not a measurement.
{"formula": "CuAuIn2S4", "space_group": "Fmm2", "property": "point defect", "of": {"defect": "N on S's site", "site": ["S", "8c", 0, 0.2469, 0.0972]}, "method": {"name": "r²SCAN supercell at one k-point, searched from several starting structures in PBEsol, corrected for its size, and set against HSE06's band edges", "program": "VASP 6.6.1, with our DFT code for the band edges and the permittivity, and pydefect 0.10.1 for the correction", "known_error": "Twenty-four acceptors' levels were 0.26 eV from measured ones on average, and mostly too deep; formation energies were 0.5 eV off for Schottky and Frenkel pairs, nearly all in halides, and a like calculation of neutral oxygen vacancies was 0.8 eV off."}, "notes": ["Only the nearest neighbours are listed, so longer bonds may be left out.", "The remaining notes are on the crystal's structure and ground state.", "r²SCAN puts Cu's and Ag's filled d levels too high, so such a compound's gap is typically 0.6 to 1.1 eV too narrow, and can close."], "caution": "Some of these results are doubtful; see the notes after them.", "values": {"stable_charges": null, "transition_levels": null, "formation_energy_with_fermi_level_at_valence_band_top_eV": null, "formation_energy_with_fermi_level_in_mid_gap_eV": null}, "structure": {"cell": {"a": 7.994, "b": 7.987, "c": 11.441}, "sites": [["Cu", "4a", 0, 0, 0], ["Au", "4a", 0, 0, 0.4008], ["In", "8b", 0.25, 0.25, 0.2263], ["S", "8c", 0, 0.2469, 0.0972], ["S", "8d", 0.2151, 0, 0.8612]], "relaxed_in": "r²SCAN", "starting_structure": "a calculated one from the Alexandria database"}, "ground_state": {"method": "r²SCAN", "program": "our DFT code", "energy_above_hull_meV_per_atom": 51, "magnetic_order": "none"}, "notes_on_the_results": {"notes": ["Charges from +1 to −1 were calculated, in a supercell of 48 atoms whose images lie 10.6 Å apart. There, at one mean-value k-point, away from Γ, VASP relaxed ten defect structures with PBEsol, and then, with r²SCAN, the best at each charge that the defect held. A relaxation stops, often at its first step in the second functional, once it is predicted to gain under 4 meV more in the first or 8 meV in the second, and that gain is counted. One that runs out of steps may have up to 50 meV left. The size correction (after Kumagai and Oba) uses a static permittivity of 10.2 to 12.8 by axis. Of two sites it is on the one that is lowest at a charge of −1, by 0.06 eV in PBEsol. Its other charges were started only there, and on another site its levels may differ.", "The band edges are HSE06's, by our DFT code, 1.8 eV apart. Aligned by the mean electrostatic potential, HSE06's valence-band top lies 0.65 eV below r²SCAN's, and its conduction-band bottom 0.12 eV above r²SCAN's, whose gap is 0.98 eV with the supercell's settings. These values leave out spin–orbit coupling, which hardly changes the ground state's gap. Unless it is said below, a deep level stays put while those edges move, so its depth changes by that edge's shift.", "The defect's levels aren't settled, since at a charge of +1 the whole cell rearranged. Started from the same rearrangement, the perfect supercell gains nothing that matters in PBEsol, so the rearrangement is the defect's own, and reaches too far for this cell.", "The study goes on without counting those runs of the defect, so none of the numbers below is settled. As the Fermi level rises through the gap, the defect's charge goes from 0 to −1. (0/−1) lies 0.95 eV above the valence-band top and 0.80 eV below the conduction-band bottom. A missing state could only deepen the acceptor level.", "At a charge of −1, it has 1 Cu at 1.97 Å, 1 Au at 2.10 Å and 2 In at 2.11 to 2.14 Å, where S had 1 Cu at 2.26 Å and 2 In at 2.49 Å, and lies 0.4 Å off the site, and one Au atom has moved 1.5 Å towards the defect's site. At a charge of 0, with one unpaired electron and 50% of the atoms' spin on one Cu and one N, it has 1 Cu at 1.93 Å, 1 Au at 2.10 Å and 2 In at 2.13 to 2.16 Å, where S had 1 Cu at 2.26 Å and 2 In at 2.49 Å, and lies 0.4 Å off the site, and one Au atom has moved 1.5 Å towards the defect's site.", "Formation energy, not settled: 3.13 eV with the Fermi level in mid-gap (3.13 eV at the valence-band top and 2.33 eV at the conduction-band bottom), under the conditions of growth that favour the defect most, with chemical potentials, counted from the elements at 0 K, of −1.03 eV for N and −0.39 eV for S, in equilibrium with elemental Au, N₂ gas at 1000 K and 1 bar, solid AuInS₂ from OQMD, solid CuInS₂ from the Materials Project and solid CuIn₅S₈ from the Materials Project. These energies put the crystal 51 meV per atom above its competing phases of other formulas, so it is taken as level with them, which narrows the chemical potentials' range or fixes them.", "At a charge of −1 the defect can capture a hole from the valence-band top, which frees 0.95 eV. Its luminescence isn't settled, since its levels aren't, so these numbers are only for information. The atoms then move, by 4.1 amu^½ Å in mass-weighted distance, and give 0.21 eV to phonons, so the emission peaks at 0.74 eV. Of that relaxation, 0.06 eV is the correction for the cell's size, mostly for the ions' polarisation beyond it. The motion and its forces are only those within the cell. By the forces that set off that motion, the phonons' mean energy is 18 meV, and so the Huang–Rhys factor is 11. That makes the band 0.14 eV wide at half its height in the cold, and 0.25 eV at 300 K. The two states' parabolas cross 0.67 eV up, which is the classical barrier to capture without light. Any error in HSE06's gap passes into these energies.", "At a charge of +1 at least one starting structure didn't settle, or rearranged the whole cell, and is left out.", "These further numbers aren't settled. Another state at a charge of +1 isn't counted, since the whole cell rearranged, and some of the charge is in a band. If it is counted, then by r²SCAN's own states, at +1, 0 and −1, the uncounted state at a charge of +1 misses being stable by 1.18 eV. A carrier in a wide orbital is counted from its band edge there, and moves with it from r²SCAN to HSE06. The energy of so spread a hole depends on the cell. At its one k-point, the perfect crystal's highest filled level lies 0.19 eV below the valence-band top."]}, "run_times": {"this_property": ["Our DFT code, r²SCAN single point (8 atoms, 4×4×4 k-mesh): 11 s on 4 vCPUs (Intel Xeon).", "Our DFT code, HSE06 single point with band energies (8 atoms, 75 k-points, bands at 1 k-point): 56 s on 16 vCPUs (Intel Xeon).", "Our DFT code, r²SCAN single point with band energies (8 atoms, 5×5×5 k-mesh, bands at 4 k-points): 10 s on 4 vCPUs (Intel Xeon).", "Our DFT code, r²SCAN DFPT Γ-point phonons, permittivity and Born charges with their ground state (8 atoms, 128 k-points, 432-point k-mesh for the density and further k-points of its own for the field's response): 2.1 min on 16 vCPUs (Intel Xeon).", "pydefect, finite-size charge corrections, 11 runs: 2 to 3 s each on 4 vCPUs (AMD EPYC), summing to 28 s.", "Its runs, timed or not, include those on the perfect crystal, and any on an element, but not those behind its hull of competing phases."]}}